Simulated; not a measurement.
{"formula": "KNaNpSe3", "space_group": "P2_1/m", "property": "band gap", "method": {"name": "HSE06, without phonons or spin–orbit coupling", "program": "dft", "known_error": "We have no test on such magnets, and in our tests on four magnetic dioxides of actinides HSE06 missed the measured gap by 0.3 eV on average."}, "notes": ["Whether the gap is direct is judged in the zone of the magnetic cell, which is twice as large as the crystal's primitive cell and folds its bands.", "Spin–orbit coupling, which is left out, splits a partly filled f shell, and may change this gap markedly.", "The remaining notes are on the crystal's structure and ground state.", "A partly filled 5f shell has several states in r²SCAN, and a calculation can end in one that is up to 0.1 eV per atom above the lowest, with another gap and another ranking of the magnetic orders.", "The ground state's moments on neptunium are the spins alone, without the orbital moments that spin–orbit coupling brings. The real moments on neptunium, and their order, may be quite different, or they may vanish.", "r²SCAN puts the filled 5f levels of neptunium too high and the empty ones too low, so the real gap may be much wider than r²SCAN's.", "r²SCAN+rVV10 can choose the wrong magnetic order, or give one to a crystal that really has none."], "values": {"band_gap_eV": 1.79, "gap_type": "indirect, but nearly direct", "least_direct_gap_eV": 1.81, "band_gap_with_spin_orbit_eV": null}, "structure": {"cell": {"a": 7.837, "b": 4.246, "c": 10.139, "beta": 92.92}, "sites": [["K", "2e", 0.0781, 0.25, 0.1656], ["Na", "2e", 0.7616, 0.25, 0.5061], ["Np", "2e", 0.4152, 0.25, 0.8163], ["Se", "2e", 0.1206, 0.25, 0.6675], ["Se", "2e", 0.4387, 0.25, 0.3249], ["Se", "2e", 0.7015, 0.25, 0.0121]], "relaxed_in": "r²SCAN+rVV10", "starting_structure": "a calculated one from the Alexandria database"}, "ground_state": {"method": "r²SCAN+rVV10", "program": "dft", "energy_above_hull_meV_per_atom": 39, "band_gap_eV": 0.87, "band_gap_with_spin_orbit_eV": 0.85, "magnetic_order": "antiferromagnetic"}, "notes_on_the_results": {"notes": ["HSE06 with spin–orbit coupling isn't set up here for magnets. The change that the coupling makes in r²SCAN+rVV10 would leave a gap of 1.76 eV, but what it does to this partly filled shell there needn't hold in HSE06."]}, "run_times": {"this_property": ["HSE06 single point with band energies, 2 runs (24 atoms, 12 k-points, bands at 6 k-points, spin-polarised): 19 to 25 min each on 32 vCPUs (Intel Xeon).", "PBEsol+U single point, 2 runs (24 atoms, 8 k-points, spin-polarised): 51 s to 18 min each on 4 vCPUs (Intel Xeon).", "PBEsol+U search for the lowest filling of the orbitals (24 atoms, 8 k-points, spin-polarised, light settings): 11 min on 16 vCPUs (Intel Xeon).", "Together these used 28 vCPU-hours."]}}